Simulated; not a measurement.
{"formula": "Ra2In2O5", "space_group": "Ima2", "property": "point defect", "of": {"defect": "Dy on In's site", "site": ["In", "4a", 0, 0, 0.4961]}, "method": {"name": "r²SCAN supercell at one k-point, searched from several starting structures in PBEsol, corrected for its size, and set against HSE06's band edges, with the 4f electrons of Dy held in the core, as many as Dy³⁺ has", "program": "VASP 6.6.1, with our DFT code for the band edges and the permittivity, and pydefect 0.10.1 for the correction", "known_error": "This sort of defect wasn't checked systematically, but donors' levels deeper than 0.1 eV were 0.4 eV from measured ones on average, and anion vacancies' 0.6 eV; any level at which the 4f shell of Dy gains or loses an electron is missing, and so is any charge that needs one, and localised holes were up to 0.8 eV too deep; formation energies were 0.5 eV off for Schottky and Frenkel pairs, nearly all in halides, and a like calculation of neutral oxygen vacancies was 0.8 eV off."}, "notes": ["The 4f electrons of Dy are held in the core, so any band edge, level or trapping that they would bring is left out.", "An electron that might trap itself beside it wasn't sought. Only the nearest neighbours are listed, so longer bonds may be left out.", "The remaining notes are on the crystal's structure and ground state.", "Nearly all the compounds of Ra from which the hull is built are copies of like elements' compounds, so a missing competing phase is likelier than usual.", "The gap of an oxide of Zn, Cd, In or tetravalent Sn in r²SCAN is often half the real one."], "caution": "Some of these results are doubtful; see the notes after them.", "values": {"host_band_gap_eV": 1.89, "stable_charges": [1, 0], "transition_levels": [{"charges": "+1/0", "above_valence_band_eV": 0.13, "below_conduction_band_eV": 1.76, "kind": "hole localised at the defect"}], "formation_energy_with_fermi_level_at_valence_band_top_eV": {"+2": 0.52, "+1": -0.47, "0": -0.34}, "formation_energy_with_fermi_level_in_mid_gap_eV": -0.34, "growth_for_these_energies": {"favours_the_defect": "most", "chemical_potentials_from_elements_at_0_K_eV": {"Dy": -5.08, "In": -0.05}, "in_equilibrium_with": ["the phases into which the crystal would decompose, in its place", "solid Ra₃In₄O₉ (structure by analogy)", "solid Ra₃In₂O₆ (structure by analogy)", "solid Dy₂O₃ from the Materials Project"]}, "unpaired_electrons_outside_4f_shells": {"+1": 1, "0": 0}}, "structure": {"cell": {"a": 16.945, "b": 6.203, "c": 6.092}, "sites": [["Ra", "8c", 0.1112, 0.0101, 0], ["In", "4a", 0, 0, 0.4961], ["In", "4b", 0.25, 0.5599, 0.0163], ["O", "4b", 0.25, 0.6521, 0.3433], ["O", "8c", 0.0064, 0.7459, 0.2497], ["O", "8c", 0.1366, 0.0491, 0.4784]], "relaxed_in": "r²SCAN", "starting_structure": "a guess, made by putting other elements into another crystal's structure, with its cell estimated from like compounds, by learned potentials and a fit to DFT's volumes"}, "ground_state": {"method": "r²SCAN", "program": "our DFT code", "energy_above_hull_meV_per_atom": 10, "magnetic_order": "none"}, "notes_on_the_results": {"notes": ["Its formation energy is below zero at every Fermi level, so either the crystal takes up this defect in bulk, or a competing phase that would limit it isn't listed.", "Charges from +2 to −2 were calculated, in a supercell of 72 atoms whose images lie 9.5 Å apart. There, at one mean-value k-point, away from Γ, VASP relaxed 18 defect structures with PBEsol, and then, with r²SCAN, the best at each charge that the defect held. A relaxation stops, often at its first step in the second functional, once it is predicted to gain under 4 meV more in the first or 8 meV in the second, and that gain is counted. One that runs out of steps may have up to 50 meV left. The size correction (after Kumagai and Oba) uses a static permittivity of 13.5 to 16.4 by axis. Of two sites it is on the one that is lowest at a charge of 0, by 0.61 eV in PBEsol. Its other charges were started only there, and on another site its levels may differ.", "Aligned by the mean electrostatic potential, HSE06's valence-band top lies 0.56 eV below r²SCAN's, and its conduction-band bottom 0.17 eV above r²SCAN's, whose gap is 1.15 eV with the supercell's settings. These values leave out spin–orbit coupling, which hardly changes the ground state's gap. Unless it is said below, a deep level stays put while those edges move, so its depth changes by that edge's shift.", "At the level (+1/0) the hole is localised on a pair of O that were 3.03 Å apart. Its energy is taken from the orbital that it empties, in the distorted cell with that orbital filled, since r²SCAN would spread it out, and moves with the valence-band top from r²SCAN to HSE06.", "At a charge of 0, it has 6 O at 2.24 to 2.34 Å, where In had 6 O at 2.17 to 2.34 Å. At a charge of +1 the defect has the localised hole. It is shared by two O, which close from 3.03 to 2.82 Å and hold 37% and 35% of its orbital.", "These energies put the crystal 10 meV per atom above its competing phases of other formulas, which is within the functional's error, so it is taken as level with them, which narrows the chemical potentials' range or fixes them.", "These further numbers aren't settled. The distortion that traps the hole costs 0.71 eV, so that its light would peak at 1.05 eV.", "O₂ is taken as no richer than at 1000 K and 1 bar, and all else is at 0 K. With the Fermi level less than 0.47 eV above the valence-band top its energy is below zero, so it would form until it had pushed the Fermi level back."]}, "run_times": {"this_property": ["Our DFT code, r²SCAN single point (18 atoms, 32 k-points): 44 s on 4 vCPUs (Intel Xeon).", "Our DFT code, HSE06 single point with band energies (18 atoms, 32 k-points, bands at 1 k-point): 2.8 min on 32 vCPUs (Intel Xeon).", "Our DFT code, r²SCAN single point with band energies (18 atoms, 64 k-points, bands at 4 k-points): 84 s on 4 vCPUs (Intel Xeon).", "Our DFT code, r²SCAN DFPT Γ-point phonons, permittivity and Born charges with their ground state (18 atoms, 75 k-points, 192-point k-mesh for the field's response in a reduced basis): 44 min on 16 vCPUs (Intel Xeon).", "pydefect, finite-size charge corrections, 20 runs: 2 to 9 s each on 4 vCPUs (AMD EPYC), summing to 72 s.", "Its runs, timed or not, include those on the perfect crystal, and any on an element, but not those behind its hull of competing phases."]}}